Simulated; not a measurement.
{"formula": "ScTaO4", "space_group": "Pnc2", "property": "point defect", "of": {"defect": "N on O's site", "site": ["O", "4c", 0.342, 0.738, 0.5638]}, "method": {"name": "r²SCAN supercell at one k-point, searched from several starting structures in PBEsol, relaxed in VASP, given its energies by single points in our DFT code, corrected for its size, and set against HSE06's band edges", "program": "VASP 6.6.1 for the supercells' structures, with our DFT code for their energies, our DFT code for the band edges and the permittivity, and pydefect 0.10.1 for the correction", "known_error": "Twenty-four acceptors' levels were 0.26 eV from measured ones on average, and mostly too deep; formation energies were 0.5 eV off for Schottky and Frenkel pairs, nearly all in halides, and a like calculation of neutral oxygen vacancies was 0.8 eV off. All those tests but the oxygen vacancies' had VASP's energies for the supercells, and not our DFT code's. The cells weren't relaxed again in our DFT code, which would usually change the energies only slightly. A capture's relaxation and emission peak are more sensitive to that."}, "notes": ["No charge more positive than +3 was calculated, though it may reach one, so a level may be missing, and the formation energy too high. Only the nearest neighbours are listed, so longer bonds may be left out. In such a compound of Ta, HSE06's gap may be too wide as well as too narrow, and the levels' depths err with it. The edges' error also passes into the formation energies of charged states, and of those with a shallow or localised carrier.", "The remaining notes are on the crystal's structure and ground state.", "In a wide-gap oxide of Ti, V, Nb, Ta, Mo or W, the gap in r²SCAN is typically 0 to 15% below the measured edge of absorption, by our tests."], "values": {"host_band_gap_eV": 5.24, "stable_charges": null, "transition_levels": [{"charges": "+3/+2", "above_valence_band_eV": null, "below_conduction_band_eV": null}, {"charges": "+2/-1", "above_valence_band_eV": null, "below_conduction_band_eV": null}], "formation_energy_with_fermi_level_at_valence_band_top_eV": {"+3": null, "+2": null, "+1": null, "0": 2.56, "-1": 4.35}, "formation_energy_with_fermi_level_in_mid_gap_eV": 1.73, "growth_for_these_energies": {"favours_the_defect": "most", "chemical_potentials_from_elements_at_0_K_eV": {"N": -1.03, "O": -3.76}, "in_equilibrium_with": ["N₂ gas at 1000 K and 1 bar", "solid Sc₂O₃ from the Materials Project", "solid TaON from the Materials Project"]}, "unpaired_electrons": {"+3": null, "+2": null, "-1": 0}, "capture_of_a_carrier": {"charge_before": 0, "captures": "electron", "zero_phonon_line_eV": 3.45, "relaxation_energy_eV": 1.21, "mean_phonon_energy_meV": 56, "huang_rhys_factor": null, "classical_barrier_to_nonradiative_capture_eV": null, "emission_peak_if_radiative_eV": 2.24, "emission_width_at_300_K_eV": 0.69}}, "structure": {"cell": {"a": 5.141, "b": 4.781, "c": 5.686}, "sites": [["Sc", "2a", 0, 0, 0], ["Ta", "2b", 0.5, 0, 0.354], ["O", "4c", 0.1862, 0.212, 0.2857], ["O", "4c", 0.342, 0.738, 0.5638]], "relaxed_in": "r²SCAN", "starting_structure": "a calculated one from the Alexandria database"}, "ground_state": {"method": "r²SCAN", "program": "our DFT code", "energy_above_hull_meV_per_atom": 17, "magnetic_order": "none"}, "notes_on_the_results": {"notes": ["Charges from +3 to −1 were calculated, in a supercell of 96 atoms whose images lie 11.1 Å apart. There, at one mean-value k-point, away from Γ, VASP relaxed 18 defect structures with PBEsol, and then, with r²SCAN, the best at each charge that the defect held. A relaxation stops, often at its first step in the second functional, once it is predicted to gain under 4 meV more in the first or 8 meV in the second, and that gain is counted. One that runs out of steps may have up to 50 meV left. The size correction (after Kumagai and Oba) uses a static permittivity of 21 to 27 by axis. Of two sites it is on the one that is lowest at a charge of −1, by 0.59 eV in PBEsol. Its other charges were started only there, and on another site its levels may differ.", "Aligned by the mean electrostatic potential, HSE06's valence-band top lies 0.71 eV below r²SCAN's, and its conduction-band bottom 0.39 eV above r²SCAN's, whose gap is 4.14 eV with the supercell's settings. These values leave out spin–orbit coupling, which narrows the ground state's gap by 0.02 eV. Unless it is said below, a deep level stays put while those edges move, so its depth changes by that edge's shift.", "The formation energies and levels are from single points in our DFT code with r²SCAN, at the same k-point, on the structures that VASP relaxed: the perfect cell's and the defect's at charges of +3, +2, +1, 0 and −1. The elements' energies are our DFT code's too, as the chemical potentials are. The structures, the spins, the orbitals that decide which states count and the relaxation that follows a capture are VASP's. So are r²SCAN's own gap and band edges above, and the energy by which the perfect crystal traps a carrier, which therefore compares only roughly with the energies here.", "At a charge of −1, it has 2 Ta at 1.89 to 2.01 Å and 1 Sc at 2.11 Å, where O had 2 Ta at 1.91 to 2.16 Å and 1 Sc at 2.13 Å. At a charge of +2, with one unpaired electron and 66% of the atoms' spin on one N, it has 1 O at 1.37 Å and 1 Ta at 2.14 Å, where O had 2 Ta at 1.91 to 2.16 Å and 1 Sc at 2.13 Å (of which 1 Sc is now 3.12 Å away and 1 Ta is now 2.20 Å away), and lies 0.9 Å off the site. At a charge of +3, it has 2 O at 1.43 to 1.50 Å and 1 Ta at 2.14 Å, where O had 2 Ta at 1.91 to 2.16 Å and 1 Sc at 2.13 Å (of which 1 Sc is now 2.99 Å away and 1 Ta is now 2.46 Å away), and lies 1.1 Å off the site.", "At a charge of 0 the defect can capture an electron from the conduction-band bottom, which frees 3.45 eV. The atoms then move, by 3.0 amu^½ Å in mass-weighted distance, and give 1.21 eV to phonons, so the emission peaks at 2.24 eV. Of that relaxation, 0.33 eV is the correction for the cell's size, mostly for the ions' polarisation beyond it. The motion and its forces are only those within the cell. By the forces that set off that motion, the phonons' mean energy is 56 meV. That makes the band 0.61 eV wide at half its height in the cold, and 0.69 eV at 300 K. The classical barrier to capture and the Huang–Rhys factor are too sensitive to the small forces that were left on the initial structure to be given. Any error in HSE06's gap passes into these energies. This capture is at the level (0/−1), 1.79 eV above the valence-band top and 3.45 eV below the conduction-band bottom. That isn't among the levels above, since the state at a charge of 0 didn't come out stable. In that state, with one unpaired electron and 70% of the atoms' spin on one N, it has 2 Ta at 2.00 to 2.16 Å and 1 Sc at 2.18 Å, where O had 2 Ta at 1.91 to 2.16 Å and 1 Sc at 2.13 Å. Stiff modes rule the phonons' mean energy, so a Huang–Rhys factor made from it would be a lower bound. The electron is taken from its band's edge, though by this method it first traps itself in this crystal, by 0.30 eV, which would lower the zero-phonon line by as much. In our tests in GaN, this method's emission peaks were 0.15 to 0.9 eV too low.", "N₂ and O₂ are taken as no richer than at 1000 K and 1 bar, and all else is at 0 K. With the Fermi level near enough to the valence-band top, or less than 0.89 eV below the conduction-band bottom, its energy is below zero, so it would form until it had pushed the Fermi level back.", "With two or more holes, this defect may have a lower structure than the search found, since the atoms around it can then bond or move in more ways than were tried. So the values that this is likeliest to change aren't given, and the others are for the structures that were found.", "The remaining notes are on the crystal's structure and ground state.", "The crystal lies 17 meV per atom above another structure of this formula, one from the Materials Project in space group P2/c."]}, "run_times": {"this_property": ["Our DFT code, r²SCAN single point (12 atoms, 72 k-points): 10 s on 4 vCPUs (AMD EPYC).", "Our DFT code, HSE06 single point with band energies (12 atoms, 36 k-points, bands at 1 k-point): 24 s on 16 vCPUs (AMD EPYC).", "Our DFT code, r²SCAN single point with band energies (12 atoms, 128 k-points, bands at 4 k-points): 13 s on 4 vCPUs (AMD EPYC).", "Our DFT code, r²SCAN DFPT Γ-point phonons, permittivity and Born charges with their ground state (12 atoms, 72 k-points, further k-points of its own for the field's response): 25 s on 16 vCPUs (AMD EPYC).", "pydefect, finite-size charge corrections, 22 runs: 2 to 4 s each on 4 vCPUs, summing to 50 s.", "Our DFT code, r²SCAN single point, 6 runs (96 atoms, 1 k-point): from 23 s (charged cell) to 99 s (spin-polarised) on 4 vCPUs, summing to 5.2 min.", "Its runs, timed or not, include those on the perfect crystal, and any on an element, but not those behind its hull of competing phases."]}}